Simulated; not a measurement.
{"formula": "MgSn2O3", "space_group": "Pnma", "property": "point defect", "of": {"defect": "N on O's site", "site": ["O", "4c", 0.088, 0.25, 0.0513]}, "method": {"name": "HSE06 supercell at one k-point, with the atoms held where r²SCAN left them after a search in PBEsol, and corrected for its size", "program": "VASP 6.6.1, with our DFT code for the band gap and the permittivities, and pydefect 0.10.1 for the correction"}, "notes": ["VASP then ran HSE06 on three of the defect's structures and on the perfect cell, with the atoms held. Those are the states that were stable in r²SCAN or might become so, and the hybrid hasn't tested any other charge. The valence-band top is the perfect cell's highest level, moved by r²SCAN's step from its k-point to the true top, and the gap of 1.6 eV is HSE06's by our DFT code. These values leave out spin–orbit coupling, which hardly changes the ground state's gap.", "Only the nearest neighbours are listed, so longer bonds may be left out.", "The remaining notes are on the crystal's structure and ground state.", "The gap in r²SCAN is typically 20 to 30% too narrow, by our tests."], "caution": "Some of these results are doubtful; see the notes after them.", "structure": {"cell": {"a": 6.298, "b": 3.62, "c": 16.485}, "sites": [["Mg", "4c", 0.2205, 0.25, 0.1681], ["Sn", "4c", 0.2677, 0.25, 0.5037], ["Sn", "4c", 0.3571, 0.25, 0.8326], ["O", "4c", 0.0409, 0.25, 0.2675], ["O", "4c", 0.088, 0.25, 0.0513], ["O", "4c", 0.1771, 0.25, 0.6346]], "relaxed_in": "r²SCAN", "starting_structure": "a calculated one from the Open Quantum Materials Database"}, "values": {"host_band_gap_eV": 1.62, "stable_charges": [0, -1], "transition_levels": [{"charges": "0/-1", "above_valence_band_eV": null, "below_conduction_band_eV": null}]}, "ground_state": {"method": "r²SCAN", "program": "our DFT code", "energy_above_hull_meV_per_atom": 101, "magnetic_order": "none"}, "notes_on_the_results": {"notes": ["Charges from +1 to −1 were calculated, in a supercell of 96 atoms whose images lie 9.6 Å apart. There, at one mean-value k-point, away from Γ, VASP relaxed ten defect structures with PBEsol, and then, with r²SCAN, the best at each charge that the defect held. A relaxation stops, often at its first step in the second functional, once it is predicted to gain under 4 meV more in the first or 8 meV in the second, and that gain is counted. One that runs out of steps may have up to 50 meV left. The size correction (after Kumagai and Oba) uses a static permittivity of 12 to 20 by axis. Of three sites it is on the one that is lowest at a charge of −1, by 0.10 and 0.23 eV in PBEsol. Its other charges were started only there, and on another site its levels may differ.", "A carrier is widely spread in the hybrid. In so small a cell its exchange with itself and the size correction then make its level too deep, so that isn't settled. In our tests such acceptors came out 0.15 to 0.35 eV deeper than measured.", "As the Fermi level rises through the gap, the defect's charge goes from 0 to −1. (0/−1) isn't settled, and came out 0.20 eV above the valence-band top and 1.42 eV below the conduction-band bottom. No positive state was found to be stable in the gap (though the crossing (+1/0) lies only 0.11 eV inside the valence band).", "Counting from the valence-band top, the study from r²SCAN's energies, in the same gap, has (0/−1) not settled.", "At a charge of −1, it has 1 Mg at 2.10 Å and 3 Sn at 2.13 Å, where O had 1 Mg at 2.10 Å and 3 Sn at 2.17 to 2.21 Å. At a charge of 0, with one unpaired electron and 33% of the atoms' spin on one N and three Sn, it has 3 Sn at 2.12 Å and 1 Mg at 2.13 Å, where O had 1 Mg at 2.10 Å and 3 Sn at 2.17 to 2.21 Å.", "At a charge of 0 a carrier has a wide orbital, which in so small a cell gains up to 0.09 eV too much by exchange with itself, so it may be bound that much less. At a charge of 0 the structure wasn't relaxed in the hybrid, and may spread the hole too far in so polar a crystal, so its level may be deeper."], "on_the_method": {"known_error": "Only two deep acceptors' levels were checked, which were 0.06 and 0.13 eV deeper than measured."}}, "run_times": {"this_property": ["Our DFT code, r²SCAN single point (24 atoms, 30 k-points): 14 s on 4 vCPUs (AMD EPYC).", "Our DFT code, HSE06 single point with band energies (24 atoms, 64 k-points, bands at 1 k-point): 2.7 min on 32 vCPUs (AMD EPYC).", "Our DFT code, r²SCAN single point with band energies (24 atoms, 64 k-points, bands at 4 k-points): 30 s on 4 vCPUs (AMD EPYC).", "Our DFT code, r²SCAN DFPT Γ-point phonons, permittivity and Born charges with their ground state (24 atoms, 48 k-points, 231-point k-mesh for the density and further k-points of its own for the field's response): 4.8 min on 16 vCPUs (AMD EPYC).", "pydefect, finite-size charge corrections, 15 runs: 2 to 6 s each on 4 vCPUs, summing to 44 s.", "Its runs, timed or not, include those on the perfect crystal, and the semilocal search for the defect's structures."]}}